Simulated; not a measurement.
{"series": "The residual resistivity of RuAl (CsCl type) with Mo on sites of Al", "what_changes": "their number", "about": "These values are gathered from the members' own records, and the series may have further members that aren't given here. A pair of members is compared in the methods that have both. The methods disagree on it if two put it in opposite orders, each by more than any stated margin, and it's otherwise too close to tell if one is within that margin. Signs are counted likewise. A percentage is null where the mean size is within the margin. Agreement between methods doesn't show that they're right.", "quantities": [{"quantity": "the residual resistivity, in µΩ·cm", "methods_and_checks": ["The Kubo–Greenwood formula on plane-wave DFT in VASP, with our own extrapolation from an added scattering rate η to none, in three random supercells of about 200 sites, with their atoms at rest after relaxations by a learned potential and then PBEsol. The cells' scatter leaves a value unsure by several per cent or more, in all the methods alike, so close members' order is unsure. We didn't calculate whether a crystal would hold so much disorder. We compared about 680 of our results with about 3 defects for each 100 sites, in PBEsol, with the dilute limit by another method and program, which they needn't match exactly. In hosts with ample carriers, about 530 defects with no spin gave a median of 0.99 times that limit, with four fifths between 0.78 and 1.22 times, and all between 0.3 and 2.5. Another 70 weak scatterers, whose limit is under 5 µΩ·cm, gave 0.8 to 2.3 times, and 34 that were run with spin 0.2 to 1.9. In semimetals and other hosts with few carriers, 46 gave 0.1 to 3.3 times. That leaves out the cases that we call unresolved and ten whose guests lay in another place, and no larger amount was compared. The functionals share these errors, so their spread is no bound on them. This method narrowly passed its lab check on crystals. r²SCAN (or PBEsol, for three with moments) was off by a factor of 1.32 on average, where our limit for passing is 1.35, against the measured residual resistivities of 21 crystals with 2 to 26% of vacancies or solutes. It gave 0.6 to 1.3 times the measured value, but 3.5 times for one nitride whose perfect crystal is unstable. It put in the right order all ten pairs that differ only in amount, and whose measured values differ by over 20%. None had interstitials or exchanged atoms, and none was of NiAl, TiN, Ru, Mo, Rh or Ir."], "members": [{"member": "2.8 for each 100 of all its sites, which is 6% of its Al sites", "r²SCAN": 15.0, "PBEsol": 14.9, "LDA": 14.9}, {"member": "6.1 for each 100 of all its sites, which is 12% of its Al sites", "r²SCAN": 35.5, "PBEsol": 36.1, "LDA": 36.2}, {"member": "11.8 for each 100 of all its sites, which is 24% of its Al sites", "r²SCAN": 152.0, "PBEsol": 135.0, "LDA": 134.0}], "agreement": {"margin": 2.0, "all methods": {"on_each_member's_sign": {"agree": 3, "disagree": 0}, "on_each_pair's_order": {"agree": 3, "disagree": 0}}, "PBEsol against r²SCAN": {"on_each_member's_sign": {"agree": 3, "disagree": 0}, "on_each_pair's_order": {"agree": 3, "disagree": 0}, "mean_difference": -5.5, "mean_absolute_difference_as_percent_of_the_mean_size": 8.7, "mean_absolute_difference_in_changes_between_members_as_percent_of_their_mean_size": 12.8}, "LDA against r²SCAN": {"on_each_member's_sign": {"agree": 3, "disagree": 0}, "on_each_pair's_order": {"agree": 3, "disagree": 0}, "mean_difference": -5.8, "mean_absolute_difference_as_percent_of_the_mean_size": 9.3, "mean_absolute_difference_in_changes_between_members_as_percent_of_their_mean_size": 13.6}}}]}